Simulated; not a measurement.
{"formula": "DyCo0.75Ru0.25Si", "space_group": "Pnma", "property": "random alloy", "of": {"alloy": "DyCo1-xRuxSi", "x": 0.25}, "method": {"name": "r²SCAN on a special quasirandom cell of 60 atoms, at 0 K and without the entropy of mixing", "program": "Our DFT code, and icet 4.0 for the arrangement", "known_error": "We have no test on such alloys, and in our tests on eight alloys of two metals, the mixing energy missed the measured or fitted one by 17 meV per atom on average, and by 48 in Cu–Au."}, "notes": ["The cell's spins were started in the antiferromagnetic order that was found for DyCoSi. No other start was tried, so a lower state may exist, and a real alloy's spins may be disordered. The mixing energy is taken from each end member's own lowest state, which for DyRuSi has no moments.", "All these orders and moments are of the electrons outside the 4f shells of Dy, which are held in the core. Real 4f moments add to or oppose them, and can outweigh them.", "In our tests on metals, r²SCAN made strong magnets' moments 14% too large on average, and gave moments to many that have no magnetic order, which can also shift a mixing energy.", "Dy is calculated as trivalent, with its 4f electrons held in the core, so their moment and levels are left out. Its PAW file is pslibrary's, regenerated with an added f projector that was set by agreement with VASP."], "values": {"mixing_energy_meV_per_atom": 5.3, "interaction_parameter_eV_per_shared_site": 0.084, "formation_energy_eV_per_atom": -0.736, "net_spin_moment_without_4f_moments_μB_per_atom": null, "mean_sizes_of_spin_moments_in_atomic_spheres_without_4f_moments_μB": {"Co": 0.93, "Ru": 0.06}, "density_g_per_cm3": 8.57, "volume_Å3_per_atom": 16.8, "volume_above_vegards_law_percent": 0.0}, "structure": {"cell": {"a": 6.933, "b": 4.244, "c": 6.852}, "sites": [["Dy", "4c", 0.0207, 0.25, 0.188], [{"Co": 0.75, "Ru": 0.25}, "4c", 0.351, 0.25, 0.932], ["Si", "4c", 0.1936, 0.25, 0.607]], "relaxed_in": "r²SCAN", "starting_structure": "one between the relaxed DyCoSi and DyRuSi, both begun in the structure of DyCoSi, which is a measured one from the Crystallography Open Database"}, "ground_state": {"method": "r²SCAN", "program": "our DFT code", "energy_above_hull_meV_per_atom": 39}, "notes_on_the_results": {"notes": ["Among measured and predicted phases the hull is of DyCoSi (P4/nmm) and DyRuSi (P4/nmm), and lies 34 meV per atom below the end members in this structure, from which the mixing energy is taken.", "The mixing energy takes the end members on the cell's own k-points, and would be 5.3 meV per atom with them on their usual meshes. In our tests on small cells of metals, the k-points left errors of up to 4 meV per atom in the mixing energy.", "The cell's net moment of 0.01 μB per atom doesn't count as a value, since it depends on how this one arrangement shares the atoms between the two directions of spin.", "The structure is the supercell's average, in DyCoSi's symmetry, and the atoms lie up to 0.07 Å from its sites. A learned potential took the relaxation's first steps, and DFT finished it.", "The formation energy is relative to hcp Dy (taken without spin, though weak 5d moments would lower that metal by about 20 meV per atom in r²SCAN with 4f frozen), ferromagnetic fcc Co (lower in r²SCAN than its usual form), hcp Ru and diamond Si.", "The DyCoSi on the hull lies 42 meV per atom below a measured form, which is in space group Pnma (COD 1521205).", "Holding 4f in the core leaves false steps in formation energy from one lanthanide to the next. Gd's and Lu's, with 4f in the valence, are 0.15 and 0.2 too weak on that scale. The steps are smaller in alloys. The energy above the hull mostly cancels these steps. r²SCAN puts the magnetic metals Cr, Fe and Co too low in energy beside many of their compounds, so one that has been made can seem unstable, most of all where that element is among its competing phases. In our tests, the formation energies of CoSb, Co₂P, Zr₂Co, HfCo₂, FeGe, FeSi and Cr₃Si lay about 0.1 to 0.2 eV per atom above measured ones, but those of Pt's alloys with Cr or Fe (CrPt₃, FePt, FePt₃ and Fe₃Pt) lay about as far below. A frozen 4f shell overstates the lanthanides' contraction."]}, "run_times": {"this_property": ["The learned potential PET-OMat, first guess at the structure, which DFT may not use, 2 runs (12 atoms): 8 to 9 s each on 4 vCPUs.", "Our DFT code, r²SCAN single point, 3 runs (12 atoms): from 14 s (224 k-points, light settings) to 17 s (54 k-points, spin-polarised) on 4 vCPUs (AMD EPYC), summing to 47 s.", "Our DFT code, r²SCAN single point, 26 runs (spin-polarised): from 10 s (12 atoms, 224 k-points, light settings) to 47 s (24 atoms, 112 k-points, light settings) on 16 vCPUs, summing to 9.7 min.", "Our DFT code, r²SCAN relaxation, 4 runs (12 atoms, 192 k-points, spin-polarised): from 20 s to 31 s (both of those: 6 steps) on 16 vCPUs (AMD EPYC), summing to 1.8 min.", "Our DFT code, r²SCAN single point, 2 runs (12 atoms, 224 k-points, spin-polarised, light settings): 74 s to 3.0 min each on 16 vCPUs (AMD EPYC).", "Our DFT code, r²SCAN single point with band energies (12 atoms, 450 k-points, bands at 323 k-points, spin-polarised): 27 s on 16 vCPUs (AMD EPYC).", "Our DFT code, r²SCAN single point, 8 runs (12 atoms): from 21 s (192 k-points, light settings) to 66 s (192 k-points, spin-polarised, light settings) on 4 vCPUs (Intel Xeon), summing to 5.2 min.", "Our DFT code, r²SCAN single point, 6 runs: from 7 s (12 atoms, 192 k-points, spin-polarised, light settings) to 32 min (60 atoms, 120 k-points, spin-polarised) on 16 vCPUs, summing to 34 min.", "Our DFT code, r²SCAN relaxation, 2 runs (6 steps): 8 s (12 atoms, 180 k-points) and 23 min (60 atoms, 48 k-points, spin-polarised) on 16 vCPUs.", "Our DFT code, r²SCAN single point with band energies (12 atoms, 192 k-points, bands at 206 k-points): 7 s on 16 vCPUs (AMD EPYC).", "The learned potential PET-OMat, relaxations of the shaken end members, with the choice of their supercell (60 atoms): 21 s on 4 vCPUs (AMD EPYC).", "icet and the learned potential PET-OMat, search for a special quasirandom structure, and its relaxation to start DFT from (60 atoms): 24 s on 4 vCPUs (AMD EPYC).", "Together these used 20 vCPU-hours.", "Its runs, timed or not, include those on its pure end members."]}}